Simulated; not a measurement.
{"material": "amorphous LaAlO₃", "defect": "Ta in place of La", "method": "These results are calculated by density functional theory, in the hybrid HSE06 unless a key names another functional. The film is modelled by 6 periodic cells, with no surface, which were chosen from 8 for a low energy and a wide gap. First the learned potential PET-MAD-S 1.6 quenched them from the melt at about 60 K/ps, with springs to keep hot anions from pairing. r²SCAN then aged each by keeping whichever of over 100 local disturbances lowered it, and r²SCAN+rVV10 relaxed it to zero stress. Plain r²SCAN then relaxed its atoms once more. Each site is a random La atom of a cell. The film only relaxes about the defect, and isn't melted or annealed with it, so an impurity that was there during growth may be bonded otherwise. Our plane-wave PAW DFT code relaxed each charge at fixed volume and spin, first in r²SCAN (500 eV) from distorted starts and from the neighbouring charges' structures, and then in HSE06 (450 eV) from the best of those, at the k-point (¼, ¼, ¼), with Γ too for the band edges. Spin–orbit coupling and zero-point motion are left out. Charged cells have Kumagai and Oba's correction, and vertical levels that of Gake et al., both in our own code, with the film's dielectric constants from perturbation theory in r²SCAN, at Γ in one to three of its cells.", "known_error": "In our tests, mostly on vacancies, H and main-group guests in oxides and nitrides, a site's thermodynamic level in HSE06 moved by 0.05 eV in VASP at the same structures (root mean square), by 0.2 in a cell four times as large, and by 0.2 with 60% more starts, which moved a mean of six sites by 0.1. Most hardly moved, and a few by 1 eV or more. Those starts moved HSE06's vertical levels by 0.4 eV, and formation energies in both HSE06 and r²SCAN by 0.2, apart from two sites in Si₃N₄. Where we compared them, HSE06's gaps of such cells lay from about 1.5 eV under measured ones (SiO₂ and AlN) to about 1 over (Nb₂O₅), so whether a level near an edge is in a real film's gap isn't settled.", "check_against_measurements": "In HSE06, eleven vertical levels in amorphous oxides were 0.9 eV from measured absorption, photoemission and detrapping energies (root mean square), which misses our bar of 0.6, though an absorption also has the attraction that these leave out. The error in a change was 1.2 eV, against 2.1 for predicting none. HSE06's thermodynamic levels in two silicate glasses failed against redox potentials in melts: under 80% of pairs were in order, and changes were worse than predicting none. A melt compensates each charge and these cells don't, and the errors follow the defect's charge, by about 1 eV for each unit.", "definitions": "A level is the Fermi level at which two relaxed charges are equal in energy, whatever barrier lies between them. A vertical level keeps the atoms of its first charge, and has no attraction between electron and hole. Each method's edges are its own highest filled and lowest empty levels of the same cell with nothing added. They can be tail states, and they and the film's own traps can lie on the miscoordinated atoms that a fast quench leaves. U is the level at which a charge gains an electron less that at which it loses one. It is given only at sites where every carrier is on or beside the defect, and the spin on the Ta changes in both steps with no bond between anions made or broken, so its mean needn't be the difference of the mean levels. A carrier counts as spread if under about half of it lies in a sphere of 15 atoms' volume. So small a cell can't hold a shallow, hydrogen-like state. A state with no unpaired electron is spin-restricted. Each method has its own state of each charge, which is the lowest that it found, except that one with a spread carrier has to be 0.7 eV lower to count, and one with a carrier trapped elsewhere 0.5 eV. Charges that weren't tried can be lower, as the film itself can trap further carriers. A bond is any contact within 0.45 Å of the covalent radii's sum that no third atom bridges at over 80°. Formation energies have the Fermi level at the method's own valence edge, and exchange atoms with bcc Ta and double hcp La. They leave out what the glass itself gained, where undoing the defect shows a gain. If the Ta held all the change, its formal valence would be the charge plus 3. An atom's spin or share is that in its Voronoi cell.", "charges_tried": ["+2", "+1", "0", "−1"], "site": "6 of 6", "place_angstrom": [3.41, 9.26, 3.7], "bonds_of_the_La_that_was_there_in_r2scan": "O at 2.34, O at 2.35, O at 2.36, O at 2.47, O at 2.59, O at 2.68, O at 3.10 Å", "the_host_cells_atoms_by_number_of_bonds_in_r2scan": {"Al": {"4": 16, "5": 5}, "La": {"6": 9, "7": 7, "8": 5}, "O": {"3": 21, "4": 41, "5": 1}}, "structure_before_relaxing_made_from_the_r2scan_host": {"lattice_angstrom": [[11.279, -0.109, -0.594], [-0.114, 11.239, 0.121], [-0.589, 0.108, 11.997]], "positions_angstrom": {"Al1": [9.94, 8.57, 10.46], "Al2": [1.31, 3.86, 5.98], "Al3": [10.45, 3.43, 3.3], "Al4": [5.85, 9.24, 1.19], "Al5": [0.14, 8.69, 5.21], "Al6": [9.59, 3.07, 6.33], "Al7": [3.1, 6.09, 8.29], "Al8": [7.46, 5.96, 12.18], "Al9": [9.51, 1.26, 1.74], "Al10": [6.97, 2.63, 9.95], "Al11": [7.73, 1.95, 4.01], "Al12": [1.02, 6.56, 10.64], "Al13": [4.09, 8.03, -1.28], "Al14": [3.2, 5.83, 5.51], "Al15": [5.57, 4.39, 4.13], "Al16": [6.9, 6.48, 2.33], "Al17": [8.65, 10.23, 0.07], "Al18": [3.39, 0.26, 1.31], "Al19": [0.38, 6.06, 7.49], "Al20": [2.9, 1.43, 7.67], "Al21": [5.07, 5.32, 10.15], "La22": [3.29, 6.24, 1.86], "La23": [3.0, 9.24, 7.44], "La24": [2.47, 3.36, 10.62], "La25": [6.49, 8.39, 9.4], "La26": [5.67, 3.47, 7.23], "La27": [9.36, 8.52, 7.25], "La28": [5.06, 0.09, 10.19], "La29": [9.08, 5.77, 5.07], "La30": [-0.38, 6.76, 2.0], "La31": [6.19, -0.03, 6.46], "La32": [8.96, 0.56, 8.91], "La33": [5.91, 2.95, 1.12], "La34": [8.55, 9.72, 3.63], "La35": [10.47, 3.39, 11.4], "La36": [0.28, 0.66, 5.88], "La37": [0.44, 10.24, 2.09], "La38": [1.14, 11.13, 10.22], "La39": [2.35, 2.95, 2.93], "La40": [5.87, 7.34, 5.69], "La41": [8.49, 5.42, 9.06], "O42": [10.05, 6.24, 7.57], "O43": [7.8, 10.11, 7.71], "O44": [4.28, 4.52, 11.52], "O45": [10.02, 9.05, 0.05], "O46": [1.57, 4.68, 1.62], "O47": [5.45, 8.87, -0.49], "O48": [0.56, 2.77, 4.67], "O49": [4.42, 1.54, 6.82], "O50": [6.34, 4.17, 9.41], "O51": [10.55, 2.68, 1.72], "O52": [10.29, 0.15, 2.89], "O53": [5.69, 7.78, 2.22], "O54": [6.78, 5.72, 3.92], "O55": [6.08, 1.93, 11.24], "O56": [4.24, 6.98, 9.54], "O57": [7.68, 0.33, 4.65], "O58": [6.68, 1.51, 8.58], "O59": [2.32, 4.55, 4.65], "O60": [10.34, 9.75, 5.46], "O61": [2.46, 0.36, 2.83], "O62": [4.8, 9.48, 5.58], "O63": [2.11, 10.65, 0.44], "O64": [2.74, 9.44, 9.84], "O65": [7.03, 6.85, 7.61], "O66": [8.15, 7.94, 5.11], "O67": [3.2, 1.43, 9.42], "O68": [1.76, 11.21, 7.68], "O69": [3.74, 1.91, 0.81], "O70": [6.9, 5.05, 1.28], "O71": [7.93, 1.84, 2.27], "O72": [5.0, 10.03, 8.38], "O73": [-0.17, 7.5, 11.46], "O74": [1.76, 8.05, 2.31], "O75": [3.71, 7.02, 6.89], "O76": [9.73, 0.44, 0.22], "O77": [6.35, 2.88, 4.53], "O78": [10.95, 4.28, 6.1], "O79": [9.6, 5.23, -0.3], "O80": [10.29, 5.15, 3.21], "O81": [9.19, 2.9, 4.52], "O82": [7.48, 9.91, 1.35], "O83": [4.47, 4.18, 2.79], "O84": [6.51, 6.32, 10.75], "O85": [10.36, 9.87, 9.31], "O86": [1.48, 6.78, 8.87], "O87": [7.29, 10.44, 10.52], "O88": [0.49, 1.96, 10.84], "O89": [10.61, 8.47, 3.05], "O90": [1.66, 9.57, 5.23], "O91": [8.7, 2.83, 9.94], "O92": [10.01, 1.5, 6.92], "O93": [2.48, 7.03, 11.57], "O94": [4.65, 10.42, 1.75], "O95": [8.7, 7.77, 9.56], "O96": [3.88, 4.6, 8.82], "O97": [0.07, 7.25, 6.17], "O98": [4.83, 4.97, 5.63], "O99": [0.63, 4.86, 10.64], "O100": [8.22, 4.0, 6.88], "O101": [8.39, 7.03, 1.53], "O102": [3.68, 6.97, 4.21], "O103": [1.99, 5.31, 6.94], "O104": [1.78, 2.51, 6.96], "Ta105": [3.41, 9.26, 3.7]}}, "gap_in_hse06_ev": 5.2, "gap_in_r2scan_ev": 4.15, "levels": [{"charges": "+2/+1", "above_valence_edge_in_hse06_ev": 4.16, "below_conduction_edge_in_hse06_ev": 1.05, "above_valence_edge_in_r2scan_ev": 3.44}, {"charges": "+1/0", "above_valence_edge_in_hse06_ev": 4.84, "below_conduction_edge_in_hse06_ev": 0.36, "above_valence_edge_in_r2scan_ev": 4.03}, {"charges": "0/−1", "above_valence_edge_in_hse06_ev": 4.96, "below_conduction_edge_in_hse06_ev": 0.25, "above_valence_edge_in_r2scan_ev": 4.07}], "vertical_levels": [{"from_charge": "+2", "to_charge": "+1", "above_valence_edge_in_hse06_ev": 5.31, "below_conduction_edge_in_hse06_ev": -0.11, "notes_on_hse06": ["Here it lies within the conduction band."]}, {"from_charge": "+1", "to_charge": "+2", "above_valence_edge_in_hse06_ev": 2.9, "below_conduction_edge_in_hse06_ev": 2.3}, {"from_charge": "0", "to_charge": "+1", "above_valence_edge_in_hse06_ev": 3.62, "below_conduction_edge_in_hse06_ev": 1.58}, {"from_charge": "−1", "to_charge": "0", "above_valence_edge_in_hse06_ev": 3.93, "below_conduction_edge_in_hse06_ev": 1.27}], "u_by_charge_in_hse06_ev": {"+1": 0.69, "0": 0.11}, "states_in_hse06": [{"charge": "+2", "unpaired_electrons": 0, "lowest_of_the_charges_tried_at_fermi_levels": "below 4.16 eV", "formation_energy_in_r2scan_ev": -2.87, "correction_included_in_hse06_ev": 0.24, "bonds_of_the_added_Ta": "O at 1.91, O at 1.94, O at 1.99, O at 2.02, O at 2.04, O at 2.25 Å", "other_minima": [{"uncorrected_energy_over_this_in_hse06_ev": 0.19, "unpaired_electrons": 0}], "unpaired_electrons_tried_in_either_method": [0], "starts": {"HSE06": 2, "r²SCAN": 8}, "largest_force_ev_per_angstrom": 0.017, "relaxed_positions_of_atoms_that_moved_over_0.15_angstrom": {"Al4": [5.78, 9.03, 1.3], "Al8": [7.46, 5.82, 12.08], "Al16": [6.97, 6.26, 2.24], "Al18": [3.44, -0.05, 1.77], "La24": [2.28, 3.47, 9.99], "La30": [-0.44, 6.62, 1.97], "La33": [5.8, 2.85, 1.03], "La36": [0.08, 0.72, 5.93], "La38": [1.15, 11.14, 10.42], "La39": [2.39, 3.1, 2.95], "O44": [4.11, 4.32, 11.32], "O46": [1.55, 4.85, 1.75], "O47": [5.34, 8.95, -0.42], "O53": [5.7, 7.43, 2.03], "O61": [2.49, -0.37, 3.26], "O62": [4.57, 9.48, 5.21], "O63": [2.13, 10.79, 0.67], "O67": [3.15, 1.3, 9.37], "O68": [1.75, 11.23, 7.4], "O69": [3.9, 1.61, 1.68], "O70": [6.95, 4.86, 1.17], "O72": [4.98, 9.93, 8.21], "O74": [2.05, 8.26, 2.51], "O82": [7.38, 9.8, 1.41], "O90": [1.79, 9.05, 5.23], "O94": [4.47, 9.85, 2.24], "O96": [3.98, 4.7, 8.64], "O97": [-0.1, 7.17, 6.17], "O101": [8.44, 6.84, 1.45], "O102": [3.64, 7.12, 4.22], "O104": [1.85, 2.73, 7.3], "Ta105": [3.15, 9.07, 3.88]}}, {"charge": "+1", "unpaired_electrons": 1, "carriers": "on or beside the defect", "lowest_of_the_charges_tried_at_fermi_levels": "above 4.16 eV and below 4.84 eV", "formation_energy_in_r2scan_ev": 0.58, "correction_included_in_hse06_ev": 0.0, "bonds_of_the_added_Ta": "O at 1.99, O at 2.00, O at 2.02, O at 2.06, O at 2.16, O at 2.29 Å", "atoms_with_most_spin": [{"atom": "Ta105", "spin": 0.66}], "other_minima": [{"uncorrected_energy_over_this_in_hse06_ev": 0.25, "unpaired_electrons": 1}], "unpaired_electrons_tried_in_either_method": [1], "starts": {"HSE06": 3, "r²SCAN": 11}, "largest_force_ev_per_angstrom": 0.037, "relaxed_positions_of_atoms_that_moved_over_0.15_angstrom": {"Al2": [1.38, 3.89, 6.13], "Al4": [5.81, 9.11, 1.27], "Al8": [7.49, 5.83, 12.08], "Al16": [7.01, 6.31, 2.23], "Al18": [3.43, 0.04, 1.71], "La22": [3.44, 6.48, 1.94], "La24": [2.25, 3.46, 9.99], "La30": [-0.37, 6.61, 2.0], "La33": [5.79, 2.91, 1.01], "La36": [0.07, 0.7, 5.9], "La38": [1.16, 11.11, 10.36], "La39": [2.4, 3.18, 2.96], "O42": [10.07, 6.25, 7.74], "O44": [4.12, 4.3, 11.29], "O46": [1.56, 5.02, 1.92], "O48": [0.65, 2.8, 4.8], "O53": [5.79, 7.54, 2.06], "O59": [2.56, 4.42, 4.86], "O61": [2.49, -0.25, 3.21], "O62": [4.59, 9.53, 5.23], "O63": [2.14, 10.84, 0.61], "O65": [7.08, 6.98, 7.51], "O68": [1.72, 11.27, 7.43], "O69": [3.85, 1.72, 1.6], "O70": [6.94, 4.91, 1.16], "O72": [5.02, 9.95, 8.2], "O74": [1.96, 8.35, 2.51], "O79": [9.63, 5.11, -0.41], "O83": [4.53, 4.36, 2.76], "O86": [1.48, 6.67, 8.98], "O88": [0.51, 2.0, 10.69], "O90": [1.78, 9.05, 5.26], "O94": [4.51, 9.99, 2.14], "O96": [3.96, 4.69, 8.62], "O97": [-0.16, 7.2, 6.23], "O98": [4.97, 5.13, 5.6], "O99": [0.58, 4.86, 10.84], "O101": [8.49, 6.86, 1.43], "O102": [3.59, 7.09, 4.29], "O103": [1.96, 5.51, 6.9], "O104": [1.87, 2.79, 7.4], "Ta105": [3.21, 9.17, 3.83]}}, {"charge": "0", "unpaired_electrons": 2, "carriers": "on or beside the defect", "lowest_of_the_charges_tried_at_fermi_levels": "above 4.84 eV and below 4.96 eV", "formation_energy_in_r2scan_ev": 4.61, "bonds_of_the_added_Ta": "O at 2.08, O at 2.10, O at 2.15, O at 2.15, O at 2.15, O at 2.28 Å", "atoms_with_most_spin": [{"atom": "Ta105", "spin": 1.18}, {"atom": "La22", "spin": 0.12, "from_the_added_atom_angstrom": 3.2, "bonds": "O at 2.40, O at 2.41, O at 2.42, O at 2.43, O at 2.56, O at 2.58 Å"}], "other_minima": [{"uncorrected_energy_over_this_in_hse06_ev": 0.06, "unpaired_electrons": 2}, {"uncorrected_energy_over_this_in_hse06_ev": 0.3, "unpaired_electrons": 2}, {"uncorrected_energy_over_this_in_hse06_ev": 0.31, "unpaired_electrons": 0}], "unpaired_electrons_tried_in_either_method": [0, 2], "starts": {"HSE06": 4, "r²SCAN": 19}, "largest_force_ev_per_angstrom": 0.016, "relaxed_positions_of_atoms_that_moved_over_0.15_angstrom": {"Al2": [1.39, 3.89, 6.14], "Al4": [5.81, 9.11, 1.25], "Al8": [7.53, 5.85, 12.07], "Al16": [7.04, 6.31, 2.21], "Al18": [3.45, 0.05, 1.68], "La22": [3.44, 6.49, 1.93], "La23": [2.98, 9.33, 7.29], "La24": [2.26, 3.46, 10.02], "La30": [-0.3, 6.64, 2.03], "La33": [5.82, 2.92, 1.0], "La36": [0.04, 0.7, 5.89], "La39": [2.44, 3.16, 2.98], "La40": [5.82, 7.48, 5.51], "O42": [10.09, 6.25, 7.78], "O44": [4.13, 4.31, 11.29], "O46": [1.56, 4.98, 1.96], "O48": [0.65, 2.82, 4.81], "O53": [5.81, 7.52, 2.01], "O54": [6.91, 5.68, 3.84], "O59": [2.63, 4.35, 4.91], "O61": [2.52, -0.21, 3.17], "O62": [4.55, 9.59, 5.39], "O63": [2.17, 10.81, 0.57], "O65": [7.1, 7.02, 7.48], "O68": [1.7, 11.3, 7.42], "O69": [3.87, 1.73, 1.54], "O70": [6.99, 4.9, 1.14], "O74": [1.85, 8.23, 2.44], "O79": [9.65, 5.11, -0.44], "O83": [4.55, 4.34, 2.76], "O86": [1.48, 6.63, 8.99], "O90": [1.78, 8.99, 5.25], "O94": [4.52, 9.99, 2.11], "O96": [3.96, 4.69, 8.62], "O97": [-0.19, 7.2, 6.25], "O98": [5.0, 5.14, 5.61], "O99": [0.6, 4.85, 10.87], "O101": [8.52, 6.86, 1.41], "O103": [1.95, 5.53, 6.88], "O104": [1.86, 2.81, 7.44], "Ta105": [3.23, 9.1, 3.76]}}, {"charge": "−1", "unpaired_electrons": 1, "carriers": "on or beside the defect", "lowest_of_the_charges_tried_at_fermi_levels": "above 4.96 eV", "formation_energy_in_r2scan_ev": 8.68, "correction_included_in_hse06_ev": 0.19, "bonds_of_the_added_Ta": "O at 2.02, O at 2.11, O at 2.14, O at 2.17, O at 2.18 Å", "atoms_with_most_spin": [{"atom": "Ta105", "spin": 0.62}, {"atom": "La22", "spin": 0.12, "from_the_added_atom_angstrom": 3.2, "bonds": "O at 2.34, O at 2.39, O at 2.44, O at 2.48, O at 2.61, O at 2.65 Å"}], "other_minima": [{"uncorrected_energy_over_this_in_hse06_ev": -0.16, "unpaired_electrons": 3, "carriers": "some trapped elsewhere in the film"}, {"uncorrected_energy_over_this_in_hse06_ev": -0.02, "unpaired_electrons": 3, "carriers": "some trapped elsewhere in the film"}, {"uncorrected_energy_over_this_in_hse06_ev": 0.38, "unpaired_electrons": 3}], "unpaired_electrons_tried_in_either_method": [1, 3], "starts": {"HSE06": 7, "r²SCAN": 15}, "largest_force_ev_per_angstrom": 0.023, "relaxed_positions_of_atoms_that_moved_over_0.15_angstrom": {"Al2": [1.33, 3.87, 6.17], "Al4": [5.8, 9.03, 1.23], "Al8": [7.52, 5.85, 12.07], "Al10": [7.08, 2.7, 9.8], "Al16": [7.0, 6.23, 2.19], "Al18": [3.54, -0.04, 1.32], "La23": [2.98, 9.34, 7.22], "La24": [2.31, 3.41, 10.03], "La28": [5.09, 0.2, 10.28], "La33": [5.87, 2.8, 0.94], "La36": [-0.05, 0.72, 5.95], "La37": [0.75, 10.16, 2.38], "La38": [1.21, 11.07, 10.37], "La39": [2.23, 3.09, 3.0], "La40": [5.8, 7.42, 5.51], "O44": [4.18, 4.29, 11.29], "O46": [1.42, 4.88, 1.73], "O47": [5.29, 8.97, -0.47], "O48": [0.56, 2.8, 4.84], "O53": [5.75, 7.41, 1.93], "O54": [6.84, 5.62, 3.83], "O55": [6.33, 1.99, 11.15], "O59": [2.52, 4.32, 4.89], "O61": [2.61, 0.91, 2.48], "O62": [4.59, 9.54, 5.3], "O63": [2.15, 10.43, 0.51], "O64": [2.64, 9.36, 9.67], "O65": [7.06, 7.1, 7.48], "O67": [3.18, 1.28, 9.32], "O68": [1.7, 11.29, 7.34], "O69": [4.58, 0.88, 0.28], "O70": [7.01, 4.83, 1.12], "O76": [9.59, 0.53, 0.24], "O79": [9.64, 5.16, -0.46], "O88": [0.66, 2.0, 10.9], "O90": [1.77, 9.22, 5.01], "O91": [8.81, 2.89, 9.79], "O92": [9.92, 1.59, 7.01], "O94": [4.5, 9.89, 2.19], "O96": [3.96, 4.69, 8.62], "O97": [-0.07, 7.21, 6.2], "O98": [4.93, 5.08, 5.56], "O100": [8.18, 4.16, 6.84], "O101": [8.47, 6.84, 1.44], "O102": [3.46, 6.96, 4.26], "O103": [1.95, 5.47, 6.91], "O104": [1.81, 2.77, 7.43], "Ta105": [3.4, 8.96, 3.61]}}]}